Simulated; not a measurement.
{"material": "amorphous Be₀.₈In₀.₂O₁.₁ on GaN", "family": "amorphous insulators on GaN and silicon carbide", "design": {"channel": "GaN", "host": "Be", "guest": "In", "share": 0.2, "nitrogen": 0}, "what": "one periodic stack of amorphous Be₀.₈In₀.₂O₁.₁ and GaN(0001), with two interfaces", "formula": "Be56Ga120In14H18N120O86", "method": "Quenched from the melt with the learned potential PET-MAD, and partly relaxed in r²SCAN with the channel's inner planes held. The barriers use this stack's line-up, HSE06 edges for the channel, and dielectric-dependent PBE0 edges for the vibrating glass. The channel is two mirrored halves, whose backs are capped with hydrogen and face each other across a gap.", "check_against_measurements": {"summary": "Barriers for holes were compared with 18 photoemission values from three groups, mostly of simple oxides on GaN. A change of insulator within one group's values was 0.63 eV off, against 1.03 eV for predicting no change, but among the metal oxides alone it was hardly better than predicting no change. Barriers for electrons failed the same check (1.6 eV off, no better than no change), and oxynitrides, the interface's own dipole and the other properties are unchecked.", "properties": {"barrier for holes": {"bar": "missed, with an error in a change of 0.63 eV, where 0.5 was allowed and predicting no change gives 1.03", "least_change_taken_as_resolved": "0.65 eV"}}, "failed": {"barrier for electrons": "an error in a change of 1.63 eV, against a bar of 0.50 and 1.60 for predicting no change"}}, "known_limit": "Against 12 measured cases on GaN and SiC, ten of this method's conduction edges were within about 0.8 eV, as often high as low. MgO's was about 3 eV too low, and that of an oxide of Al and Ti 1.5 eV too high. So a change in the barrier for electrons between insulators was no better than predicting none.", "caveats": ["By our own rule, a cell is partly crystallised if its cations' strongest Bragg peak is over half a perfect crystal's. Glassy ones have 0.15 to 0.4 of it, and some lie between.", "The hybrid's gaps of these glasses can miss those of real films by about 2 eV either way. Silica's is 9.9 eV against a measured 8.9 (Afanas'ev and Stesmans, 2000), and MgO's barriers on GaN are 2.3 eV for holes and 0.1 for electrons, against a measured 1.2 and 2.8 (Supardan and colleagues, 2019)."], "quench_ps": 14.4, "partly_crystallised": false, "strongest_bragg_peak_of_the_cations": 0.152, "barriers_ev": {"electrons": 0.688, "holes": 1.64}, "r2scan_gap_at_one_k_point_ev": 2.016, "largest_force_left_ev_angstrom": 0.077, "structure_from_learned_potential": {"lattice_angstrom": [[9.567, 5.524, 0.0], [-9.567, 5.524, 0.0], [0.0, 0.0, 45.047]], "sites_fractional": [["Ga", 0.0024, 0.5, 0.6252], ["Ga", 0.157, 0.8239, 0.6242], ["Ga", 0.001, 0.9954, 0.6225], ["Ga", 0.17, 0.3326, 0.6213], ["Ga", 0.3303, 0.6581, 0.6206], ["Ga", 0.3302, 0.1643, 0.618], ["Ga", 0.5027, 0.5037, 0.6223], ["Ga", 0.6662, 0.8354, 0.6222], ["Ga", 0.4938, 0.9961, 0.621], ["Ga", 0.6644, 0.3316, 0.6223], ["Ga", 0.8303, 0.67, 0.6243], ["Ga", 0.8386, 0.172, 0.6218], ["N", 0.1655, 0.6639, 0.6088], ["N", 0.3251, 0.9914, 0.6081], ["N", 0.1618, 0.1626, 0.607], ["N", 0.3359, 0.4972, 0.6066], ["N", 0.4974, 0.8308, 0.6083], ["N", 0.5008, 0.3351, 0.6081], ["N", 0.6673, 0.6695, 0.6079], ["N", 0.8355, 0.0016, 0.6096], ["N", 0.6647, 0.1647, 0.6086], ["N", 0.8329, 0.5007, 0.6111], ["N", 0.9967, 0.8291, 0.6079], ["N", 0.0045, 0.3374, 0.6083], ["Ga", 0.1661, 0.6663, 0.5655], ["Ga", 0.3314, 0.9973, 0.5648], ["Ga", 0.1651, 0.1661, 0.5643], ["Ga", 0.334, 0.4996, 0.5643], ["Ga", 0.4998, 0.8326, 0.5649], ["Ga", 0.5009, 0.3348, 0.5648], ["Ga", 0.6671, 0.667, 0.5651], ["Ga", 0.834, 0.0001, 0.5655], ["Ga", 0.6665, 0.1666, 0.5651], ["Ga", 0.8341, 0.501, 0.5663], ["Ga", 0.9997, 0.8326, 0.5652], ["Ga", 0.0012, 0.3348, 0.5652], ["N", 0.0, 0.5, 0.551], ["N", 0.1667, 0.8333, 0.551], ["N", 0.0, 0.0, 0.551], ["N", 0.1667, 0.3333, 0.551], ["N", 0.3333, 0.6667, 0.551], ["N", 0.3333, 0.1667, 0.551], ["N", 0.5, 0.5, 0.551], ["N", 0.6667, 0.8333, 0.551], ["N", 0.5, 0.0, 0.551], ["N", 0.6667, 0.3333, 0.551], ["N", 0.8333, 0.6667, 0.551], ["N", 0.8333, 0.1667, 0.551], ["Ga", 0.0, 0.5, 0.5075], ["Ga", 0.1667, 0.8333, 0.5075], ["Ga", 0.0, 0.0, 0.5075], ["Ga", 0.1667, 0.3333, 0.5075], ["Ga", 0.3333, 0.6667, 0.5075], ["Ga", 0.3333, 0.1667, 0.5075], ["Ga", 0.5, 0.5, 0.5075], ["Ga", 0.6667, 0.8333, 0.5075], ["Ga", 0.5, 0.0, 0.5075], ["Ga", 0.6667, 0.3333, 0.5075], ["Ga", 0.8333, 0.6667, 0.5075], ["Ga", 0.8333, 0.1667, 0.5075], ["N", 0.1667, 0.6667, 0.4933], ["N", 0.3333, 1.0, 0.4933], ["N", 0.1667, 0.1667, 0.4933], ["N", 0.3333, 0.5, 0.4933], ["N", 0.5, 0.8333, 0.4933], ["N", 0.5, 0.3333, 0.4933], ["N", 0.6667, 0.6667, 0.4933], ["N", 0.8333, 1.0, 0.4933], ["N", 0.6667, 0.1667, 0.4933], ["N", 0.8333, 0.5, 0.4933], ["N", 0.0, 0.8333, 0.4933], ["N", 1.0, 0.3333, 0.4933], ["Ga", 0.1667, 0.6667, 0.4499], ["Ga", 0.3333, 1.0, 0.4499], ["Ga", 0.1667, 0.1667, 0.4499], ["Ga", 0.3333, 0.5, 0.4499], ["Ga", 0.5, 0.8333, 0.4499], ["Ga", 0.5, 0.3333, 0.4499], ["Ga", 0.6667, 0.6667, 0.4499], ["Ga", 0.8333, 1.0, 0.4499], ["Ga", 0.6667, 0.1667, 0.4499], ["Ga", 0.8333, 0.5, 0.4499], ["Ga", 0.0, 0.8333, 0.4499], ["Ga", 1.0, 0.3333, 0.4499], ["N", 0.0, 0.5, 0.4357], ["N", 0.1667, 0.8333, 0.4357], ["N", 0.0, 0.0, 0.4357], ["N", 0.1667, 0.3333, 0.4357], ["N", 0.3333, 0.6667, 0.4357], ["N", 0.3333, 0.1667, 0.4357], ["N", 0.5, 0.5, 0.4357], ["N", 0.6667, 0.8333, 0.4357], ["N", 0.5, 0.0, 0.4357], ["N", 0.6667, 0.3333, 0.4357], ["N", 0.8333, 0.6667, 0.4357], ["N", 0.8333, 0.1667, 0.4357], ["Ga", 0.0, 0.5, 0.3922], ["Ga", 0.1667, 0.8333, 0.3922], ["Ga", 0.0, 0.0, 0.3922], ["Ga", 0.1667, 0.3333, 0.3922], ["Ga", 0.3333, 0.6667, 0.3922], ["Ga", 0.3333, 0.1667, 0.3922], ["Ga", 0.5, 0.5, 0.3922], ["Ga", 0.6667, 0.8333, 0.3922], ["Ga", 0.5, 0.0, 0.3922], ["Ga", 0.6667, 0.3333, 0.3922], ["Ga", 0.8333, 0.6667, 0.3922], ["Ga", 0.8333, 0.1667, 0.3922], ["N", 0.1667, 0.6667, 0.378], ["N", 0.3333, 1.0, 0.378], ["N", 0.1667, 0.1667, 0.378], ["N", 0.3333, 0.5, 0.378], ["N", 0.5, 0.8333, 0.378], ["N", 0.5, 0.3333, 0.378], ["N", 0.6667, 0.6667, 0.378], ["N", 0.8333, 1.0, 0.378], ["N", 0.6667, 0.1667, 0.378], ["N", 0.8333, 0.5, 0.378], ["N", 0.0, 0.8333, 0.378], ["N", 1.0, 0.3333, 0.378], ["H", 0.3333, 1.0, 0.3554], ["H", 0.1667, 0.1667, 0.3554], ["H", 0.3333, 0.5, 0.3554], ["H", 0.5, 0.8333, 0.3554], ["H", 0.6667, 0.6667, 0.3554], ["H", 0.6667, 0.1667, 0.3554], ["H", 0.8333, 0.5, 0.3554], ["H", 0.0, 0.8333, 0.3554], ["H", 1.0, 0.3333, 0.3554], ["Ga", 0.9977, 0.4968, 0.0018], ["Ga", 0.1678, 0.8281, 0.9976], ["Ga", 0.014, 0.0016, 0.9981], ["Ga", 0.1639, 0.3331, 0.9989], ["Ga", 0.327, 0.6581, 0.002], ["Ga", 0.3422, 0.1674, 0.0012], ["Ga", 0.5046, 0.497, 0.001], ["Ga", 0.668, 0.825, 0.9991], ["Ga", 0.501, 0.9943, 0.0003], ["Ga", 0.6695, 0.331, 0.0011], ["Ga", 0.8326, 0.6617, 0.0004], ["Ga", 0.8332, 0.1678, 0.998], ["N", 0.1649, 0.6631, 0.0153], ["N", 0.3329, 0.9942, 0.0136], ["N", 0.1729, 0.1712, 0.0137], ["N", 0.3342, 0.4951, 0.014], ["N", 0.4994, 0.8256, 0.0138], ["N", 0.5053, 0.3315, 0.016], ["N", 0.6689, 0.6635, 0.0155], ["N", 0.8389, 0.9993, 0.0105], ["N", 0.6664, 0.162, 0.0144], ["N", 0.8331, 0.4969, 0.0154], ["N", 0.0021, 0.8304, 0.0132], ["N", 0.9986, 0.3299, 0.0148], ["Ga", 0.1663, 0.6668, 0.058], ["Ga", 0.3329, 0.9986, 0.0572], ["Ga", 0.1675, 0.1677, 0.0571], ["Ga", 0.3333, 0.4987, 0.0575], ["Ga", 0.5003, 0.8323, 0.0574], ["Ga", 0.5009, 0.3332, 0.0583], ["Ga", 0.667, 0.6663, 0.058], ["Ga", 0.8345, 0.0003, 0.056], ["Ga", 0.667, 0.1663, 0.0575], ["Ga", 0.8331, 0.4998, 0.0581], ["Ga", 0.0006, 0.833, 0.0568], ["Ga", 0.9999, 0.3327, 0.0576], ["N", 0.0, 0.5, 0.0719], ["N", 0.1667, 0.8333, 0.0719], ["N", 0.0, 0.0, 0.0719], ["N", 0.1667, 0.3333, 0.0719], ["N", 0.3333, 0.6667, 0.0719], ["N", 0.3333, 0.1667, 0.0719], ["N", 0.5, 0.5, 0.0719], ["N", 0.6667, 0.8333, 0.0719], ["N", 0.5, 0.0, 0.0719], ["N", 0.6667, 0.3333, 0.0719], ["N", 0.8333, 0.6667, 0.0719], ["N", 0.8333, 0.1667, 0.0719], ["Ga", 0.0, 0.5, 0.1153], ["Ga", 0.1667, 0.8333, 0.1153], ["Ga", 0.0, 0.0, 0.1153], ["Ga", 0.1667, 0.3333, 0.1153], ["Ga", 0.3333, 0.6667, 0.1153], ["Ga", 0.3333, 0.1667, 0.1153], ["Ga", 0.5, 0.5, 0.1153], ["Ga", 0.6667, 0.8333, 0.1153], ["Ga", 0.5, 0.0, 0.1153], ["Ga", 0.6667, 0.3333, 0.1153], ["Ga", 0.8333, 0.6667, 0.1153], ["Ga", 0.8333, 0.1667, 0.1153], ["N", 0.1667, 0.6667, 0.1295], ["N", 0.3333, 1.0, 0.1295], ["N", 0.1667, 0.1667, 0.1295], ["N", 0.3333, 0.5, 0.1295], ["N", 0.5, 0.8333, 0.1295], ["N", 0.5, 0.3333, 0.1295], ["N", 0.6667, 0.6667, 0.1295], ["N", 0.8333, 1.0, 0.1295], ["N", 0.6667, 0.1667, 0.1295], ["N", 0.8333, 0.5, 0.1295], ["N", 0.0, 0.8333, 0.1295], ["N", 1.0, 0.3333, 0.1295], ["Ga", 0.1667, 0.6667, 0.173], ["Ga", 0.3333, 1.0, 0.173], ["Ga", 0.1667, 0.1667, 0.173], ["Ga", 0.3333, 0.5, 0.173], ["Ga", 0.5, 0.8333, 0.173], ["Ga", 0.5, 0.3333, 0.173], ["Ga", 0.6667, 0.6667, 0.173], ["Ga", 0.8333, 1.0, 0.173], ["Ga", 0.6667, 0.1667, 0.173], ["Ga", 0.8333, 0.5, 0.173], ["Ga", 0.0, 0.8333, 0.173], ["Ga", 1.0, 0.3333, 0.173], ["N", 0.0, 0.5, 0.1872], ["N", 0.1667, 0.8333, 0.1872], ["N", 0.0, 0.0, 0.1872], ["N", 0.1667, 0.3333, 0.1872], ["N", 0.3333, 0.6667, 0.1872], ["N", 0.3333, 0.1667, 0.1872], ["N", 0.5, 0.5, 0.1872], ["N", 0.6667, 0.8333, 0.1872], ["N", 0.5, 0.0, 0.1872], ["N", 0.6667, 0.3333, 0.1872], ["N", 0.8333, 0.6667, 0.1872], ["N", 0.8333, 0.1667, 0.1872], ["Ga", 0.0, 0.5, 0.2306], ["Ga", 0.1667, 0.8333, 0.2306], ["Ga", 0.0, 0.0, 0.2306], ["Ga", 0.1667, 0.3333, 0.2306], ["Ga", 0.3333, 0.6667, 0.2306], ["Ga", 0.3333, 0.1667, 0.2306], ["Ga", 0.5, 0.5, 0.2306], ["Ga", 0.6667, 0.8333, 0.2306], ["Ga", 0.5, 0.0, 0.2306], ["Ga", 0.6667, 0.3333, 0.2306], ["Ga", 0.8333, 0.6667, 0.2306], ["Ga", 0.8333, 0.1667, 0.2306], ["N", 0.1667, 0.6667, 0.2448], ["N", 0.3333, 1.0, 0.2448], ["N", 0.1667, 0.1667, 0.2448], ["N", 0.3333, 0.5, 0.2448], ["N", 0.5, 0.8333, 0.2448], ["N", 0.5, 0.3333, 0.2448], ["N", 0.6667, 0.6667, 0.2448], ["N", 0.8333, 1.0, 0.2448], ["N", 0.6667, 0.1667, 0.2448], ["N", 0.8333, 0.5, 0.2448], ["N", 0.0, 0.8333, 0.2448], ["N", 1.0, 0.3333, 0.2448], ["H", 0.3333, 1.0, 0.2675], ["H", 0.1667, 0.1667, 0.2675], ["H", 0.3333, 0.5, 0.2675], ["H", 0.5, 0.8333, 0.2675], ["H", 0.6667, 0.6667, 0.2675], ["H", 0.6667, 0.1667, 0.2675], ["H", 0.8333, 0.5, 0.2675], ["H", 0.0, 0.8333, 0.2675], ["H", 1.0, 0.3333, 0.2675], ["In", 0.8313, 0.4958, 0.8439], ["O", 0.9049, 0.1882, 0.7465], ["O", 0.0101, 0.4979, 0.6666], ["O", 0.8872, 0.8644, 0.7659], ["Be", 0.5233, 0.4552, 0.854], ["Be", 0.9524, 0.4379, 0.7878], ["O", 0.1295, 0.9008, 0.9118], ["O", 0.8782, 0.0158, 0.703], ["O", 0.0998, 0.0182, 0.961], ["O", 0.9225, 0.1429, 0.8106], ["O", 0.2914, 0.0501, 0.8676], ["O", 0.2392, 0.1697, 0.9133], ["Be", 0.5183, 0.3282, 0.9494], ["O", 0.3815, 0.1832, 0.9607], ["O", 0.9824, 0.3717, 0.912], ["In", 0.333, 0.1577, 0.8284], ["O", 0.9578, 0.6743, 0.7569], ["O", 0.6883, 0.1153, 0.8033], ["Be", 0.3899, 0.6034, 0.8403], ["O", 0.6536, 0.6233, 0.9128], ["O", 0.1364, 0.6495, 0.9123], ["Be", 0.9873, 0.3491, 0.9461], ["O", 0.0463, 0.982, 0.6625], ["In", 0.4775, 0.7819, 0.9398], ["Be", 0.3646, 0.517, 0.8841], ["O", 0.6205, 0.96, 0.71], ["Be", 0.724, 0.3949, 0.6936], ["O", 0.4654, 0.207, 0.7075], ["O", 0.0796, 0.3257, 0.8615], ["O", 0.5823, 0.0513, 0.8581], ["Be", 0.3276, 0.525, 0.7349], ["Be", 0.6856, 0.4927, 0.9012], ["O", 0.3745, 0.5173, 0.919], ["O", 0.2395, 0.7863, 0.8604], ["Be", 0.6286, 0.6984, 0.8831], ["O", 0.8111, 0.4416, 0.7954], ["Be", 0.6599, 0.6872, 0.6745], ["Be", 0.1726, 0.6412, 0.8762], ["O", 0.2028, 0.4434, 0.7569], ["O", 0.6658, 0.4765, 0.8664], ["O", 0.6316, 0.1464, 0.9151], ["O", 0.0968, 0.7679, 0.6635], ["Be", 0.0556, 0.3638, 0.7429], ["O", 0.6522, 0.8299, 0.6637], ["Be", 0.818, 0.2757, 0.7392], ["O", 0.8115, 0.328, 0.705], ["Be", 0.9861, 0.8129, 0.6761], ["Be", 0.8335, 0.5116, 0.9468], ["O", 0.9587, 0.4302, 0.7528], ["O", 0.8308, 0.127, 0.8848], ["In", 0.7955, 0.6865, 0.7314], ["Be", 0.2836, 0.7415, 0.7372], ["Be", 0.5656, 0.9818, 0.7434], ["O", 0.4687, 0.8587, 0.8159], ["Be", 0.0253, 0.105, 0.8237], ["O", 0.4805, 0.5638, 0.7491], ["O", 0.2901, 0.6273, 0.9596], ["In", 0.2882, 0.8605, 0.7921], ["In", 0.8082, 0.9508, 0.902], ["O", 0.9598, 0.9486, 0.8295], ["Be", 0.9667, 0.2765, 0.8863], ["Be", 0.2055, 0.8187, 0.9226], ["O", 0.3253, 0.4342, 0.7062], ["O", 0.8867, 0.6977, 0.8138], ["O", 0.4601, 0.2911, 0.7632], ["Be", 0.0311, 0.9079, 0.9355], ["Be", 0.9754, 0.5082, 0.9021], ["O", 0.8151, 0.636, 0.96], ["Be", 0.1786, 0.3041, 0.6945], ["Be", 0.0928, 0.6448, 0.6832], ["O", 0.5171, 0.5416, 0.6632], ["O", 0.6999, 0.8144, 0.8089], ["O", 0.3024, 0.6049, 0.8678], ["Be", 0.1984, 0.3015, 0.8541], ["Be", 0.5541, 0.0285, 0.8234], ["In", 0.344, 0.0818, 0.7408], ["O", 0.2059, 0.6728, 0.7691], ["O", 0.3303, 0.158, 0.6586], ["O", 0.1714, 0.7864, 0.9583], ["O", 0.8776, 0.8639, 0.9309], ["Be", 0.7248, 0.9024, 0.6984], ["O", 0.3914, 0.6947, 0.7247], ["Be", 0.1352, 0.6346, 0.948], ["Be", 0.0217, 0.4112, 0.8427], ["In", 0.6188, 0.2513, 0.7845], ["O", 0.8414, 0.218, 0.9582], ["Be", 0.8019, 0.8583, 0.8371], ["Be", 0.2381, 0.13, 0.946], ["O", 0.5296, 0.9814, 0.9606], ["Be", 0.3526, 0.4939, 0.672], ["Be", 0.218, 0.9039, 0.8538], ["Be", 0.5115, 0.5075, 0.9288], ["O", 0.1553, 0.1475, 0.7041], ["In", 0.4858, 0.4024, 0.7222], ["O", 0.1425, 0.6707, 0.7159], ["O", 0.5046, 0.4604, 0.9618], ["Be", 0.219, 0.0402, 0.8968], ["O", 0.5116, 0.5963, 0.8587], ["In", 0.8181, 0.0136, 0.7754], ["O", 0.9876, 0.5025, 0.9601], ["O", 0.7042, 0.6003, 0.7756], ["In", 0.4531, 0.8041, 0.6838], ["In", 0.4406, 0.8521, 0.8722], ["O", 0.9903, 0.852, 0.7121], ["Be", 0.7203, 0.2317, 0.9427], ["O", 0.1815, 0.2091, 0.8269], ["O", 0.6, 0.8658, 0.7625], ["O", 0.829, 0.5007, 0.9122], ["O", 0.325, 0.6258, 0.6614], ["O", 0.852, 0.2095, 0.6615], ["O", 0.4842, 0.9901, 0.6625], ["O", 0.6283, 0.3039, 0.6643], ["O", 0.5786, 0.8144, 0.8985], ["O", 0.0458, 0.3169, 0.7053], ["Be", 0.8207, 0.1888, 0.8226], ["Be", 0.3666, 0.2981, 0.9006], ["O", 0.8192, 0.7105, 0.6645], ["Be", 0.0262, 0.8519, 0.751], ["O", 0.7665, 0.8094, 0.8679], ["O", 0.0717, 0.4656, 0.8083], ["In", 0.6665, 0.1349, 0.6853], ["Be", 0.055, 0.6099, 0.7463], ["O", 0.1664, 0.9035, 0.8218], ["In", 0.4819, 0.483, 0.7899], ["O", 0.4984, 0.3681, 0.8233], ["Be", 0.9462, 0.1611, 0.7159], ["Be", 0.1898, 0.1118, 0.6734], ["Be", 0.2649, 0.4844, 0.9439], ["O", 0.6934, 0.4935, 0.7104], ["O", 0.379, 0.894, 0.9152], ["O", 0.3609, 0.568, 0.8071], ["O", 0.3421, 0.3614, 0.8714], ["O", 0.5149, 0.3659, 0.9145], ["O", 0.6592, 0.7429, 0.7115], ["O", 0.6428, 0.7712, 0.9595], ["Be", 0.5004, 0.0271, 0.9302], ["Be", 0.7857, 0.7507, 0.7915], ["O", 0.0166, 0.5361, 0.8649], ["O", 0.85, 0.3107, 0.8426], ["O", 0.3975, 0.9208, 0.7442], ["Be", 0.9471, 0.3499, 0.6829], ["Be", 0.6859, 0.1275, 0.8843], ["Be", 0.2113, 0.5285, 0.7876], ["Be", 0.748, 0.7171, 0.9413], ["Be", 0.8462, 0.597, 0.7847], ["Be", 0.0092, 0.8478, 0.8206], ["O", 0.6547, 0.1605, 0.7464], ["O", 0.1385, 0.3556, 0.9581], ["O", 0.1744, 0.948, 0.7631], ["O", 0.6766, 0.3379, 0.9587], ["Be", 0.0078, 0.9984, 0.7002], ["O", 0.4418, 0.0793, 0.8055], ["Be", 0.5422, 0.7255, 0.7384], ["Be", 0.5664, 0.8236, 0.7977], ["Be", 0.4668, 0.2124, 0.6742], ["O", 0.2202, 0.3439, 0.66]]}, "structure_after_r2scan": {"lattice_angstrom": [[9.567, 5.524, 0.0], [-9.567, 5.524, 0.0], [0.0, 0.0, 45.047]], "sites_fractional": [["Ga", 0.0025, 0.5023, 0.6254], ["Ga", 0.1582, 0.8273, 0.6243], ["Ga", 0.002, 0.9991, 0.6227], ["Ga", 0.1697, 0.3318, 0.6218], ["Ga", 0.3304, 0.6591, 0.6211], ["Ga", 0.3317, 0.1655, 0.6184], ["Ga", 0.5045, 0.5056, 0.6226], ["Ga", 0.6669, 0.8381, 0.6223], ["Ga", 0.4944, 0.998, 0.6212], ["Ga", 0.6657, 0.3343, 0.6223], ["Ga", 0.8317, 0.6736, 0.6247], ["Ga", 0.8376, 0.1736, 0.6229], ["N", 0.1662, 0.666, 0.609], ["N", 0.3261, 0.9934, 0.6081], ["N", 0.1637, 0.1646, 0.6069], ["N", 0.3354, 0.497, 0.6072], ["N", 0.4971, 0.8318, 0.6084], ["N", 0.5019, 0.3371, 0.608], ["N", 0.6679, 0.6717, 0.608], ["N", 0.836, 0.0046, 0.6098], ["N", 0.665, 0.1667, 0.6088], ["N", 0.8341, 0.5037, 0.6111], ["N", 0.9977, 0.8324, 0.6081], ["N", 0.005, 0.3386, 0.6089], ["Ga", 0.1662, 0.6667, 0.5657], ["Ga", 0.3315, 0.9976, 0.5649], ["Ga", 0.1653, 0.1663, 0.5643], ["Ga", 0.3338, 0.4993, 0.5646], ["Ga", 0.4997, 0.8328, 0.5651], ["Ga", 0.501, 0.335, 0.5648], ["Ga", 0.6673, 0.6673, 0.5652], ["Ga", 0.8341, 0.0008, 0.5657], ["Ga", 0.6666, 0.1668, 0.5652], ["Ga", 0.8342, 0.5015, 0.5663], ["Ga", 0.9997, 0.8331, 0.5653], ["Ga", 0.0012, 0.3348, 0.5656], ["N", 0.0, 0.5, 0.551], ["N", 0.1667, 0.8333, 0.551], ["N", 0.0, 0.0, 0.551], ["N", 0.1667, 0.3333, 0.551], ["N", 0.3333, 0.6667, 0.551], ["N", 0.3333, 0.1667, 0.551], ["N", 0.5, 0.5, 0.551], ["N", 0.6667, 0.8333, 0.551], ["N", 0.5, 0.0, 0.551], ["N", 0.6667, 0.3333, 0.551], ["N", 0.8333, 0.6667, 0.551], ["N", 0.8333, 0.1667, 0.551], ["Ga", 0.0, 0.5, 0.5075], ["Ga", 0.1667, 0.8333, 0.5075], ["Ga", 0.0, 0.0, 0.5075], ["Ga", 0.1667, 0.3333, 0.5075], ["Ga", 0.3333, 0.6667, 0.5075], ["Ga", 0.3333, 0.1667, 0.5075], ["Ga", 0.5, 0.5, 0.5075], ["Ga", 0.6667, 0.8333, 0.5075], ["Ga", 0.5, 0.0, 0.5075], ["Ga", 0.6667, 0.3333, 0.5075], ["Ga", 0.8333, 0.6667, 0.5075], ["Ga", 0.8333, 0.1667, 0.5075], ["N", 0.1667, 0.6667, 0.4933], ["N", 0.3333, 1.0, 0.4933], ["N", 0.1667, 0.1667, 0.4933], ["N", 0.3333, 0.5, 0.4933], ["N", 0.5, 0.8333, 0.4933], ["N", 0.5, 0.3333, 0.4933], ["N", 0.6667, 0.6667, 0.4933], ["N", 0.8333, 1.0, 0.4933], ["N", 0.6667, 0.1667, 0.4933], ["N", 0.8333, 0.5, 0.4933], ["N", 0.0, 0.8333, 0.4933], ["N", 1.0, 0.3333, 0.4933], ["Ga", 0.1667, 0.6667, 0.4499], ["Ga", 0.3333, 1.0, 0.4499], ["Ga", 0.1667, 0.1667, 0.4499], ["Ga", 0.3333, 0.5, 0.4499], ["Ga", 0.5, 0.8333, 0.4499], ["Ga", 0.5, 0.3333, 0.4499], ["Ga", 0.6667, 0.6667, 0.4499], ["Ga", 0.8333, 1.0, 0.4499], ["Ga", 0.6667, 0.1667, 0.4499], ["Ga", 0.8333, 0.5, 0.4499], ["Ga", 0.0, 0.8333, 0.4499], ["Ga", 1.0, 0.3333, 0.4499], ["N", 0.0, 0.5, 0.4357], ["N", 0.1667, 0.8333, 0.4357], ["N", 0.0, 0.0, 0.4357], ["N", 0.1667, 0.3333, 0.4357], ["N", 0.3333, 0.6667, 0.4357], ["N", 0.3333, 0.1667, 0.4357], ["N", 0.5, 0.5, 0.4357], ["N", 0.6667, 0.8333, 0.4357], ["N", 0.5, 0.0, 0.4357], ["N", 0.6667, 0.3333, 0.4357], ["N", 0.8333, 0.6667, 0.4357], ["N", 0.8333, 0.1667, 0.4357], ["Ga", 0.0, 0.5, 0.3922], ["Ga", 0.1667, 0.8333, 0.3922], ["Ga", 0.0, 0.0, 0.3922], ["Ga", 0.1667, 0.3333, 0.3922], ["Ga", 0.3333, 0.6667, 0.3922], ["Ga", 0.3333, 0.1667, 0.3922], ["Ga", 0.5, 0.5, 0.3922], ["Ga", 0.6667, 0.8333, 0.3922], ["Ga", 0.5, 0.0, 0.3922], ["Ga", 0.6667, 0.3333, 0.3922], ["Ga", 0.8333, 0.6667, 0.3922], ["Ga", 0.8333, 0.1667, 0.3922], ["N", 0.1667, 0.6667, 0.378], ["N", 0.3333, 1.0, 0.378], ["N", 0.1667, 0.1667, 0.378], ["N", 0.3333, 0.5, 0.378], ["N", 0.5, 0.8333, 0.378], ["N", 0.5, 0.3333, 0.378], ["N", 0.6667, 0.6667, 0.378], ["N", 0.8333, 1.0, 0.378], ["N", 0.6667, 0.1667, 0.378], ["N", 0.8333, 0.5, 0.378], ["N", 0.0, 0.8333, 0.378], ["N", 1.0, 0.3333, 0.378], ["H", 0.3333, 1.0, 0.3554], ["H", 0.1667, 0.1667, 0.3554], ["H", 0.3333, 0.5, 0.3554], ["H", 0.5, 0.8333, 0.3554], ["H", 0.6667, 0.6667, 0.3554], ["H", 0.6667, 0.1667, 0.3554], ["H", 0.8333, 0.5, 0.3554], ["H", 0.0, 0.8333, 0.3554], ["H", 1.0, 0.3333, 0.3554], ["Ga", 0.9967, 0.4999, 0.0018], ["Ga", 0.1683, 0.8314, 0.998], ["Ga", 0.0121, 0.0035, 0.9984], ["Ga", 0.1629, 0.3355, 0.999], ["Ga", 0.3268, 0.6605, 0.0022], ["Ga", 0.3399, 0.1693, 0.0014], ["Ga", 0.5039, 0.4986, 0.0012], ["Ga", 0.667, 0.8272, 0.9992], ["Ga", 0.5015, 0.9976, 0.0004], ["Ga", 0.666, 0.3308, 0.0011], ["Ga", 0.8323, 0.6648, 0.0007], ["Ga", 0.8326, 0.1708, 0.9982], ["N", 0.1645, 0.6653, 0.0153], ["N", 0.3334, 0.9972, 0.0137], ["N", 0.1712, 0.1731, 0.0139], ["N", 0.3335, 0.4973, 0.014], ["N", 0.4989, 0.8279, 0.0138], ["N", 0.5034, 0.333, 0.0162], ["N", 0.6684, 0.6656, 0.0155], ["N", 0.8379, 0.0016, 0.0106], ["N", 0.6665, 0.1639, 0.0148], ["N", 0.8311, 0.4982, 0.0151], ["N", 0.0024, 0.833, 0.0134], ["N", 0.9983, 0.3333, 0.0147], ["Ga", 0.1661, 0.667, 0.058], ["Ga", 0.333, 0.9991, 0.0572], ["Ga", 0.1673, 0.1681, 0.0572], ["Ga", 0.3332, 0.4989, 0.0575], ["Ga", 0.5001, 0.8327, 0.0574], ["Ga", 0.5007, 0.3333, 0.0584], ["Ga", 0.667, 0.6665, 0.058], ["Ga", 0.8344, 0.0007, 0.056], ["Ga", 0.667, 0.1666, 0.0576], ["Ga", 0.8327, 0.4998, 0.058], ["Ga", 0.0007, 0.8334, 0.0569], ["Ga", 0.9998, 0.3331, 0.0576], ["N", 0.0, 0.5, 0.0719], ["N", 0.1667, 0.8333, 0.0719], ["N", 0.0, 0.0, 0.0719], ["N", 0.1667, 0.3333, 0.0719], ["N", 0.3333, 0.6667, 0.0719], ["N", 0.3333, 0.1667, 0.0719], ["N", 0.5, 0.5, 0.0719], ["N", 0.6667, 0.8333, 0.0719], ["N", 0.5, 0.0, 0.0719], ["N", 0.6667, 0.3333, 0.0719], ["N", 0.8333, 0.6667, 0.0719], ["N", 0.8333, 0.1667, 0.0719], ["Ga", 0.0, 0.5, 0.1153], ["Ga", 0.1667, 0.8333, 0.1153], ["Ga", 0.0, 0.0, 0.1153], ["Ga", 0.1667, 0.3333, 0.1153], ["Ga", 0.3333, 0.6667, 0.1153], ["Ga", 0.3333, 0.1667, 0.1153], ["Ga", 0.5, 0.5, 0.1153], ["Ga", 0.6667, 0.8333, 0.1153], ["Ga", 0.5, 0.0, 0.1153], ["Ga", 0.6667, 0.3333, 0.1153], ["Ga", 0.8333, 0.6667, 0.1153], ["Ga", 0.8333, 0.1667, 0.1153], ["N", 0.1667, 0.6667, 0.1295], ["N", 0.3333, 1.0, 0.1295], ["N", 0.1667, 0.1667, 0.1295], ["N", 0.3333, 0.5, 0.1295], ["N", 0.5, 0.8333, 0.1295], ["N", 0.5, 0.3333, 0.1295], ["N", 0.6667, 0.6667, 0.1295], ["N", 0.8333, 1.0, 0.1295], ["N", 0.6667, 0.1667, 0.1295], ["N", 0.8333, 0.5, 0.1295], ["N", 0.0, 0.8333, 0.1295], ["N", 1.0, 0.3333, 0.1295], ["Ga", 0.1667, 0.6667, 0.173], ["Ga", 0.3333, 1.0, 0.173], ["Ga", 0.1667, 0.1667, 0.173], ["Ga", 0.3333, 0.5, 0.173], ["Ga", 0.5, 0.8333, 0.173], ["Ga", 0.5, 0.3333, 0.173], ["Ga", 0.6667, 0.6667, 0.173], ["Ga", 0.8333, 1.0, 0.173], ["Ga", 0.6667, 0.1667, 0.173], ["Ga", 0.8333, 0.5, 0.173], ["Ga", 0.0, 0.8333, 0.173], ["Ga", 1.0, 0.3333, 0.173], ["N", 0.0, 0.5, 0.1872], ["N", 0.1667, 0.8333, 0.1872], ["N", 0.0, 0.0, 0.1872], ["N", 0.1667, 0.3333, 0.1872], ["N", 0.3333, 0.6667, 0.1872], ["N", 0.3333, 0.1667, 0.1872], ["N", 0.5, 0.5, 0.1872], ["N", 0.6667, 0.8333, 0.1872], ["N", 0.5, 0.0, 0.1872], ["N", 0.6667, 0.3333, 0.1872], ["N", 0.8333, 0.6667, 0.1872], ["N", 0.8333, 0.1667, 0.1872], ["Ga", 0.0, 0.5, 0.2306], ["Ga", 0.1667, 0.8333, 0.2306], ["Ga", 0.0, 0.0, 0.2306], ["Ga", 0.1667, 0.3333, 0.2306], ["Ga", 0.3333, 0.6667, 0.2306], ["Ga", 0.3333, 0.1667, 0.2306], ["Ga", 0.5, 0.5, 0.2306], ["Ga", 0.6667, 0.8333, 0.2306], ["Ga", 0.5, 0.0, 0.2306], ["Ga", 0.6667, 0.3333, 0.2306], ["Ga", 0.8333, 0.6667, 0.2306], ["Ga", 0.8333, 0.1667, 0.2306], ["N", 0.1667, 0.6667, 0.2448], ["N", 0.3333, 1.0, 0.2448], ["N", 0.1667, 0.1667, 0.2448], ["N", 0.3333, 0.5, 0.2448], ["N", 0.5, 0.8333, 0.2448], ["N", 0.5, 0.3333, 0.2448], ["N", 0.6667, 0.6667, 0.2448], ["N", 0.8333, 1.0, 0.2448], ["N", 0.6667, 0.1667, 0.2448], ["N", 0.8333, 0.5, 0.2448], ["N", 0.0, 0.8333, 0.2448], ["N", 1.0, 0.3333, 0.2448], ["H", 0.3333, 1.0, 0.2675], ["H", 0.1667, 0.1667, 0.2675], ["H", 0.3333, 0.5, 0.2675], ["H", 0.5, 0.8333, 0.2675], ["H", 0.6667, 0.6667, 0.2675], ["H", 0.6667, 0.1667, 0.2675], ["H", 0.8333, 0.5, 0.2675], ["H", 0.0, 0.8333, 0.2675], ["H", 1.0, 0.3333, 0.2675], ["In", 0.8303, 0.5035, 0.8441], ["O", 0.9028, 0.1994, 0.7469], ["O", 0.0104, 0.5045, 0.6667], ["O", 0.8865, 0.8761, 0.7662], ["Be", 0.5253, 0.4631, 0.8539], ["Be", 0.9495, 0.4491, 0.7879], ["O", 0.1276, 0.9071, 0.9121], ["O", 0.8818, 0.0252, 0.7038], ["O", 0.0926, 0.0214, 0.9609], ["O", 0.9183, 0.1502, 0.8113], ["O", 0.2881, 0.0584, 0.8675], ["O", 0.2336, 0.1754, 0.9132], ["Be", 0.513, 0.3274, 0.9497], ["O", 0.3714, 0.1871, 0.9609], ["O", 0.9836, 0.379, 0.9121], ["In", 0.331, 0.168, 0.8284], ["O", 0.9595, 0.6877, 0.7578], ["O", 0.6871, 0.1272, 0.8029], ["Be", 0.3887, 0.6107, 0.8405], ["O", 0.6522, 0.6274, 0.913], ["O", 0.1373, 0.6567, 0.9125], ["Be", 0.9861, 0.3527, 0.9459], ["O", 0.0508, 0.0016, 0.6627], ["In", 0.477, 0.7873, 0.9397], ["Be", 0.3635, 0.5234, 0.8841], ["O", 0.6214, 0.9685, 0.7101], ["Be", 0.7281, 0.408, 0.6933], ["O", 0.4715, 0.2235, 0.7074], ["O", 0.0791, 0.3343, 0.8613], ["O", 0.5847, 0.0602, 0.858], ["Be", 0.3267, 0.5369, 0.7351], ["Be", 0.6871, 0.5, 0.9017], ["O", 0.3736, 0.5224, 0.9191], ["O", 0.2391, 0.7959, 0.861], ["Be", 0.6271, 0.703, 0.8831], ["O", 0.8087, 0.4521, 0.7955], ["Be", 0.6629, 0.6954, 0.6745], ["Be", 0.1732, 0.6501, 0.876], ["O", 0.2012, 0.4538, 0.757], ["O", 0.6647, 0.4817, 0.8671], ["O", 0.6321, 0.1507, 0.9151], ["O", 0.0983, 0.7768, 0.6638], ["Be", 0.0537, 0.3753, 0.7434], ["O", 0.6525, 0.8346, 0.6636], ["Be", 0.8161, 0.2861, 0.7393], ["O", 0.8118, 0.3385, 0.7052], ["Be", 0.9909, 0.8259, 0.6762], ["Be", 0.863, 0.5459, 0.9455], ["O", 0.9574, 0.442, 0.753], ["O", 0.832, 0.1356, 0.8847], ["In", 0.8, 0.7003, 0.7313], ["Be", 0.2829, 0.7541, 0.7368], ["Be", 0.5611, 0.9918, 0.743], ["O", 0.4676, 0.8695, 0.8159], ["Be", 0.0234, 0.1141, 0.8237], ["O", 0.4784, 0.5756, 0.7495], ["O", 0.2899, 0.6318, 0.9597], ["In", 0.2901, 0.8765, 0.7913], ["In", 0.8039, 0.9572, 0.9014], ["O", 0.9594, 0.9586, 0.8304], ["Be", 0.9673, 0.2841, 0.8862], ["Be", 0.2063, 0.8269, 0.9225], ["O", 0.3263, 0.445, 0.7065], ["O", 0.8817, 0.7085, 0.8141], ["O", 0.454, 0.2996, 0.7632], ["Be", 0.026, 0.9135, 0.9351], ["Be", 0.9781, 0.5157, 0.9018], ["O", 0.8219, 0.649, 0.96], ["Be", 0.1794, 0.3128, 0.6972], ["Be", 0.0915, 0.6524, 0.6834], ["O", 0.5188, 0.5443, 0.6637], ["O", 0.6982, 0.8243, 0.8089], ["O", 0.3026, 0.6132, 0.868], ["Be", 0.1973, 0.31, 0.8536], ["Be", 0.5535, 0.0389, 0.8233], ["In", 0.3275, 0.0922, 0.7372], ["O", 0.2071, 0.6864, 0.7691], ["O", 0.3337, 0.1676, 0.6588], ["O", 0.1752, 0.7939, 0.9586], ["O", 0.8735, 0.8703, 0.9302], ["Be", 0.7271, 0.913, 0.699], ["O", 0.3904, 0.7058, 0.7247], ["Be", 0.1409, 0.6433, 0.9482], ["Be", 0.0204, 0.4195, 0.8425], ["In", 0.6136, 0.2595, 0.784], ["O", 0.8408, 0.2262, 0.9587], ["Be", 0.8006, 0.8656, 0.8372], ["Be", 0.2302, 0.1344, 0.946], ["O", 0.5305, 0.9858, 0.9607], ["Be", 0.3574, 0.4987, 0.6727], ["Be", 0.2165, 0.9119, 0.8535], ["Be", 0.5098, 0.5101, 0.929], ["O", 0.1632, 0.1581, 0.7059], ["In", 0.4921, 0.4183, 0.7233], ["O", 0.1397, 0.6783, 0.716], ["O", 0.5054, 0.4649, 0.9621], ["Be", 0.2151, 0.0464, 0.8967], ["O", 0.51, 0.6013, 0.859], ["In", 0.8149, 0.0243, 0.7757], ["O", 0.9896, 0.5146, 0.9601], ["O", 0.7027, 0.6109, 0.7751], ["In", 0.4546, 0.8084, 0.6836], ["In", 0.441, 0.8615, 0.8721], ["O", 0.9938, 0.8633, 0.7117], ["Be", 0.7149, 0.2341, 0.9435], ["O", 0.1799, 0.219, 0.8262], ["O", 0.5961, 0.8761, 0.7626], ["O", 0.8339, 0.5126, 0.9123], ["O", 0.3265, 0.6243, 0.6617], ["O", 0.8452, 0.2145, 0.6624], ["O", 0.4832, 0.9919, 0.6625], ["O", 0.631, 0.3163, 0.6642], ["O", 0.5766, 0.8192, 0.8985], ["O", 0.0455, 0.3248, 0.7058], ["Be", 0.8172, 0.1974, 0.823], ["Be", 0.3632, 0.3022, 0.9004], ["O", 0.8225, 0.721, 0.6644], ["Be", 0.0253, 0.8643, 0.753], ["O", 0.7645, 0.8148, 0.8679], ["O", 0.069, 0.4757, 0.8082], ["In", 0.6587, 0.1436, 0.6867], ["Be", 0.0559, 0.6227, 0.7469], ["O", 0.1635, 0.909, 0.8216], ["In", 0.4801, 0.4921, 0.7902], ["O", 0.4989, 0.3777, 0.8234], ["Be", 0.9432, 0.1697, 0.7165], ["Be", 0.195, 0.1527, 0.6713], ["Be", 0.2637, 0.489, 0.9439], ["O", 0.698, 0.5066, 0.7105], ["O", 0.3789, 0.9007, 0.9153], ["O", 0.3577, 0.5747, 0.8074], ["O", 0.3387, 0.3665, 0.8715], ["O", 0.5106, 0.3686, 0.9147], ["O", 0.6598, 0.7529, 0.712], ["O", 0.6411, 0.7743, 0.9597], ["Be", 0.5009, 0.0323, 0.9302], ["Be", 0.7836, 0.7606, 0.7915], ["O", 0.017, 0.5436, 0.8651], ["O", 0.8479, 0.3194, 0.8431], ["O", 0.3933, 0.9344, 0.7428], ["Be", 0.9442, 0.3562, 0.6832], ["Be", 0.6877, 0.1372, 0.884], ["Be", 0.2099, 0.5387, 0.788], ["Be", 0.7464, 0.7241, 0.9412], ["Be", 0.8432, 0.6069, 0.7851], ["Be", 0.007, 0.8568, 0.821], ["O", 0.6532, 0.1708, 0.7458], ["O", 0.1369, 0.361, 0.9583], ["O", 0.1741, 0.9641, 0.7638], ["O", 0.6557, 0.3216, 0.9598], ["Be", 0.0142, 0.0104, 0.6998], ["O", 0.4421, 0.0901, 0.8065], ["Be", 0.5417, 0.7372, 0.7389], ["Be", 0.5646, 0.8342, 0.7978], ["Be", 0.4705, 0.2329, 0.6743], ["O", 0.2145, 0.3243, 0.6612]]}, "definitions": "The barrier for holes is the channel's valence edge less the insulator's, and that for electrons is the insulator's conduction edge less the channel's. By our own rule, the glass's valence edge passes over one filled level for every 20 anions, which in oxides usually puts it 0.2 to 0.7 eV under the highest, and with nitrogen can put it further. Its conduction edge passes over up to as many empty levels that are spread over fewer than ten atoms.", "run_times": ["r²SCAN and HSE06 on the channel's crystal (4 atoms): 11 s on 16 vCPUs (Intel Xeon).", "melt, quench and vibrations of the glass with PET-MAD, 6 runs (147 atoms): 3,215 to 3,919 s each on 4 vCPUs (AMD EPYC).", "r²SCAN relaxation of the glass in the DFT code, 6 runs (147 atoms): 202 to 343 s each on 16 vCPUs (Intel Xeon).", "levels of the glass in the DFT code, once with HSE06 and twice with dielectric-dependent PBE0, 6 runs (147 atoms): 255 to 648 s each on 16 vCPUs (Intel Xeon).", "melt and quench of the insulator on the channel with PET-MAD, 10 runs (324 atoms): 905 to 3,066 s each on 16 vCPUs (AMD EPYC, Intel Xeon).", "r²SCAN relaxation of the stack in the DFT code, 10 runs (414 atoms): 380 to 830 s each on 16 vCPUs (Intel Xeon)."]}